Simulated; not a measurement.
{"formula": "Al2SbAs", "space_group": "I-42d", "property": "Bader charges", "method": {"name": "r²SCAN+rVV10, with Bader's analysis of the density", "program": "our DFT code", "known_error": "In our tests on over 100 crystals, our DFT code's and VASP's mean charges of an element differed by 0.01 e in the median, and by about 0.3 e at most, in perchlorates, where our DFT code's match a calculation with all the electrons."}, "notes": ["A Bader charge is not an oxidation state: in a salt it's usually smaller, and in an alloy it also counts how the atoms share the space.", "Our own script averages the atoms' charges, and gives any maximum of the density on a bond between two like atoms of a non-metal or metalloid to those atoms.", "The values leave out spin–orbit coupling.", "The remaining notes are on the crystal's structure and ground state.", "The gap in r²SCAN+rVV10 is typically 20 to 30% too narrow, by our tests.", "With spin–orbit coupling a gap in r²SCAN+rVV10 is usually too narrow, so it needn't be nearer the real one than the gap without."], "values": {"mean_charges_e": {"Al": 1.95, "Sb": -1.84, "As": -2.07}, "mean_basin_volumes_Å3": {"Al": 8.6, "Sb": 46.2, "As": 39.5}}, "structure": {"cell": {"a": 5.914, "c": 11.784}, "sites": [["Al", "8d", 0.2763, 0.25, 0.125], ["Sb", "4a", 0, 0, 0], ["As", "4b", 0, 0, 0.5]], "relaxed_in": "r²SCAN+rVV10", "starting_structure": "a calculated one from the Alexandria database"}, "ground_state": {"method": "r²SCAN+rVV10", "program": "our DFT code", "energy_above_hull_meV_per_atom": 18, "magnetic_order": "none"}, "run_times": {"this_property": ["Our DFT code, r²SCAN+rVV10 single point with Bader charges (8 atoms, 200 k-points): 26 s on 4 vCPUs (AMD EPYC)."]}}